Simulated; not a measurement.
{"formula": "YAgHfS4", "space_group": "Imma", "property": "shifts of the vibrations at Γ with pressure", "method": {"name": "harmonic modes at Γ, from force constants by perturbation theory in r²SCAN, in cells with 2% less and more volume, with the shape and atoms relaxed", "program": "The DFT code, with our own scripts for the modes and their slopes", "known_error": "In our tests on 14 insulators without moments, half of 62 measured slopes, all under 10 cm⁻¹ per GPa, were met within 0.4, and nine in ten within 1.1."}, "notes": ["A Grüneisen parameter is −d ln ν/d ln V, and a slope is that times the frequency over the bulk modulus, both at zero pressure and 0 K.", "Under 50 cm⁻¹ neither a Grüneisen parameter nor a slope counts as a value, since a small error in the forces can change them much.", "In our tests, two codes' Grüneisen parameters differed by up to 0.15 for lines above 170 cm⁻¹, and mostly by up to 0.4 for those from 90 to 150, and none under 90 was compared. For a line near 90 cm⁻¹ that pressure softens fast, they were −5.9 and −4.4.", "Polar modes are taken at their transverse frequencies.", "The values leave out spin–orbit coupling.", "The remaining notes are on the crystal's structure and ground state.", "r²SCAN puts Cu's and Ag's filled d levels too high, so such a compound's gap is typically 0.6 to 1.1 eV too narrow, and can close."], "values": {"highest_mode_slope_cm-1_per_GPa": 6.7, "highest_mode_gruneisen_parameter": 1.3, "least_gruneisen_parameter_of_modes_from_50_cm-1": -1.4, "modes": [{"frequency_cm-1": 48, "symmetry": "Au", "allowed_in": "neither Raman nor infrared", "gruneisen_parameter": null, "slope_cm-1_per_GPa": null, "kinetic_energy_and_motion": "Hf 57%, Y 26%, S 16%"}, {"frequency_cm-1": 58, "symmetry": "B3u", "allowed_in": "infrared", "gruneisen_parameter": -0.3, "slope_cm-1_per_GPa": -0.3, "kinetic_energy_and_motion": "Hf 63%, Y 23%"}, {"frequency_cm-1": 58, "symmetry": "B2u", "allowed_in": "infrared", "gruneisen_parameter": -1.4, "slope_cm-1_per_GPa": -1.2, "kinetic_energy_and_motion": "Y 63%, S 20%, Hf 16%"}, {"frequency_cm-1": 67, "symmetry": "B3u", "allowed_in": "infrared", "gruneisen_parameter": 1.2, "slope_cm-1_per_GPa": 1.2, "kinetic_energy_and_motion": "Ag 57%, Hf 39%"}, {"frequency_cm-1": 69, "symmetry": "B2u", "allowed_in": "infrared", "gruneisen_parameter": 4.0, "slope_cm-1_per_GPa": 4.1, "kinetic_energy_and_motion": "Ag 68%, Y 15%"}, {"frequency_cm-1": 70, "symmetry": "B3g", "allowed_in": "Raman", "gruneisen_parameter": 4.7, "slope_cm-1_per_GPa": 4.8, "kinetic_energy_and_motion": "Ag 99%"}, {"frequency_cm-1": 72, "symmetry": "B1u", "allowed_in": "infrared", "gruneisen_parameter": 1.5, "slope_cm-1_per_GPa": 1.6, "kinetic_energy_and_motion": "Ag 62%, Hf 17%"}, {"frequency_cm-1": 76, "symmetry": "B2g", "allowed_in": "Raman", "gruneisen_parameter": 1.2, "slope_cm-1_per_GPa": 1.3, "kinetic_energy_and_motion": "Ag 98%"}, {"frequency_cm-1": 76, "symmetry": "Ag", "allowed_in": "Raman", "gruneisen_parameter": 2.3, "slope_cm-1_per_GPa": 2.6, "kinetic_energy_and_motion": "Ag 98%"}, {"frequency_cm-1": 88, "symmetry": "Au", "allowed_in": "neither Raman nor infrared", "gruneisen_parameter": 0.6, "slope_cm-1_per_GPa": 0.8, "kinetic_energy_and_motion": "Y 45%, Hf 40%"}, {"frequency_cm-1": 100, "symmetry": "B1u", "allowed_in": "infrared", "gruneisen_parameter": 0.6, "slope_cm-1_per_GPa": 0.8, "kinetic_energy_and_motion": "Hf 48%, Y 44%"}, {"frequency_cm-1": 132, "symmetry": "B3u", "allowed_in": "infrared", "gruneisen_parameter": 2.0, "slope_cm-1_per_GPa": 3.9, "kinetic_energy_and_motion": "Hf 38%, S 37%, Ag 18%; stretches Hf–S"}, {"frequency_cm-1": 146, "symmetry": "B1u", "allowed_in": "infrared", "gruneisen_parameter": 1.6, "slope_cm-1_per_GPa": 3.4, "kinetic_energy_and_motion": "Hf 53%, Y 22%"}, {"frequency_cm-1": 155, "symmetry": "B2u", "allowed_in": "infrared", "gruneisen_parameter": 1.7, "slope_cm-1_per_GPa": 3.8, "kinetic_energy_and_motion": "Y 53%, Hf 22%, S 16%"}, {"frequency_cm-1": 178, "symmetry": "B3u", "allowed_in": "infrared", "gruneisen_parameter": 1.06, "slope_cm-1_per_GPa": 2.8, "kinetic_energy_and_motion": "S 63%, Y 19%, Hf 16%; stretches Hf–S"}, {"frequency_cm-1": 197, "symmetry": "B1u", "allowed_in": "infrared", "gruneisen_parameter": 0.76, "slope_cm-1_per_GPa": 2.2, "kinetic_energy_and_motion": "S 63%, Hf 21%"}, {"frequency_cm-1": 205, "symmetry": "B2u", "allowed_in": "infrared", "gruneisen_parameter": 1.57, "slope_cm-1_per_GPa": 4.7, "kinetic_energy_and_motion": "S 74%, Y 15%"}, {"frequency_cm-1": 208, "symmetry": "B1u", "allowed_in": "infrared", "gruneisen_parameter": 1.23, "slope_cm-1_per_GPa": 3.8, "kinetic_energy_and_motion": "Y 65%, S 22%"}, {"frequency_cm-1": 209, "symmetry": "Au", "allowed_in": "neither Raman nor infrared", "gruneisen_parameter": 1.55, "slope_cm-1_per_GPa": 4.8, "kinetic_energy_and_motion": "S 78%, Y 20%; stretches Hf–S"}, {"frequency_cm-1": 211, "symmetry": "B3g", "allowed_in": "Raman", "gruneisen_parameter": 1.13, "slope_cm-1_per_GPa": 3.5, "kinetic_energy_and_motion": "S 100%"}, {"frequency_cm-1": 215, "symmetry": "B3u", "allowed_in": "infrared", "gruneisen_parameter": 1.44, "slope_cm-1_per_GPa": 4.6, "kinetic_energy_and_motion": "S 79%, Y 18%; stretches Hf–S"}, {"frequency_cm-1": 220, "symmetry": "B1g", "allowed_in": "Raman", "gruneisen_parameter": 0.99, "slope_cm-1_per_GPa": 3.2, "kinetic_energy_and_motion": "S 100%"}, {"frequency_cm-1": 225, "symmetry": "B2u", "allowed_in": "infrared", "gruneisen_parameter": 1.37, "slope_cm-1_per_GPa": 4.5, "kinetic_energy_and_motion": "S 74%, Y 26%"}, {"frequency_cm-1": 226, "symmetry": "B2g", "allowed_in": "Raman", "gruneisen_parameter": 0.99, "slope_cm-1_per_GPa": 3.3, "kinetic_energy_and_motion": "S 100%; stretches Hf–S"}, {"frequency_cm-1": 229, "symmetry": "Ag", "allowed_in": "Raman", "gruneisen_parameter": 0.96, "slope_cm-1_per_GPa": 3.3, "kinetic_energy_and_motion": "S 100%"}, {"frequency_cm-1": 234, "symmetry": "B1g", "allowed_in": "Raman", "gruneisen_parameter": 0.91, "slope_cm-1_per_GPa": 3.1, "kinetic_energy_and_motion": "S 100%; stretches Hf–S"}, {"frequency_cm-1": 255, "symmetry": "Au", "allowed_in": "neither Raman nor infrared", "gruneisen_parameter": 1.16, "slope_cm-1_per_GPa": 4.4, "kinetic_energy_and_motion": "S 91%"}, {"frequency_cm-1": 259, "symmetry": "B1u", "allowed_in": "infrared", "gruneisen_parameter": 1.19, "slope_cm-1_per_GPa": 4.6, "kinetic_energy_and_motion": "S 94%; stretches Hf–S"}, {"frequency_cm-1": 261, "symmetry": "B3g", "allowed_in": "Raman", "gruneisen_parameter": 1.58, "slope_cm-1_per_GPa": 6.1, "kinetic_energy_and_motion": "S 99%"}, {"frequency_cm-1": 269, "symmetry": "B2g", "allowed_in": "Raman", "gruneisen_parameter": 1.35, "slope_cm-1_per_GPa": 5.4, "kinetic_energy_and_motion": "S 99%; stretches Ag–S and Hf–S"}, {"frequency_cm-1": 278, "symmetry": "Ag", "allowed_in": "Raman", "gruneisen_parameter": 1.44, "slope_cm-1_per_GPa": 5.9, "kinetic_energy_and_motion": "S 99%; stretches Hf–S and Ag–S"}, {"frequency_cm-1": 289, "symmetry": "B2u", "allowed_in": "infrared", "gruneisen_parameter": 2.01, "slope_cm-1_per_GPa": 8.6, "kinetic_energy_and_motion": "S 79%; stretches Ag–S and Hf–S"}, {"frequency_cm-1": 295, "symmetry": "B3g", "allowed_in": "Raman", "gruneisen_parameter": 1.46, "slope_cm-1_per_GPa": 6.4, "kinetic_energy_and_motion": "S 99%; stretches Ag–S"}, {"frequency_cm-1": 297, "symmetry": "B1u", "allowed_in": "infrared", "gruneisen_parameter": 1.75, "slope_cm-1_per_GPa": 7.7, "kinetic_energy_and_motion": "S 80%; stretches Ag–S and Hf–S"}, {"frequency_cm-1": 302, "symmetry": "B3u", "allowed_in": "infrared", "gruneisen_parameter": 1.38, "slope_cm-1_per_GPa": 6.1, "kinetic_energy_and_motion": "S 79%; stretches Ag–S and Hf–S"}, {"frequency_cm-1": 308, "symmetry": "Ag", "allowed_in": "Raman", "gruneisen_parameter": 1.08, "slope_cm-1_per_GPa": 4.9, "kinetic_energy_and_motion": "S 99%"}, {"frequency_cm-1": 328, "symmetry": "B2g", "allowed_in": "Raman", "gruneisen_parameter": 0.89, "slope_cm-1_per_GPa": 4.3, "kinetic_energy_and_motion": "S 99%; stretches Hf–S"}, {"frequency_cm-1": 334, "symmetry": "B1u", "allowed_in": "infrared", "gruneisen_parameter": 1.45, "slope_cm-1_per_GPa": 7.2, "kinetic_energy_and_motion": "S 88%; stretches Ag–S and Hf–S"}, {"frequency_cm-1": 349, "symmetry": "Ag", "allowed_in": "Raman", "gruneisen_parameter": 1.3, "slope_cm-1_per_GPa": 6.7, "kinetic_energy_and_motion": "S 100%; stretches Ag–S and Hf–S"}], "bulk_modulus_GPa": 68, "percent_change_of_axes_for_1_percent_of_volume": {"a": 0.34, "b": 0.32, "c": 0.34}}, "structure": {"cell": {"a": 7.56, "b": 7.89, "c": 11.002}, "sites": [["Ag", "4e", 0, 0.25, 0.6291], ["Y", "4a", 0, 0, 0], ["Hf", "4c", 0.25, 0.25, 0.25], ["S", "8h", 0, 0.0276, 0.249], ["S", "8i", 0.2439, 0.25, 0.0198]], "relaxed_in": "r²SCAN", "starting_structure": "a calculated one from the Alexandria database"}, "ground_state": {"method": "r²SCAN", "program": "dft", "energy_above_hull_meV_per_atom": 0, "magnetic_order": "none"}, "notes_on_the_results": {"notes": ["A separate calculation of its harmonic spectrum, by frozen waves, found no imaginary mode at its own wavevectors."]}, "run_times": {"this_property": ["r²SCAN relaxation in a fixed cell, 8 runs (14 atoms, 5×5×5 k-mesh): from 12 s (2 steps) to 22 s (3 steps) on 16 vCPUs (AMD EPYC), summing to 2.2 min.", "r²SCAN DFPT Γ-point phonons with their ground state, 4 runs (14 atoms): from 23 s (72 k-points) to 3.2 min (300 k-points) on 16 vCPUs, summing to 7.2 min.", "Together these used 2.5 vCPU-hours."]}}